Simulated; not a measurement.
{"series": "A molecule breaks one of a surface atom's bonds (the etchant: NH₃; the proton's relay: none; the atom's end groups: F₃; the atom's bonds to the solid: 1; the earlier steps: 2 × HF; the kind of bond: one to the solid)", "what_changes": "the surface and its site", "about": "These values are gathered from the members' own records, and the series may have further members that aren't given here. A pair of members is compared in the methods that have both. The methods disagree on it if two put it in opposite orders, each by more than any stated margin, and it's otherwise too close to tell if one is within that margin. Signs are counted likewise. A percentage is null where the mean size is within the margin. Agreement between methods doesn't show that they're right.", "quantities": [{"quantity": "the barrier from the lowest earlier minimum on the surface to the saddle, in eV", "methods_and_checks": ["Plane-wave PAW DFT on slabs in VASP 6.6.1, with no zero-point terms. A learned potential proposed the structures, r²SCAN+rVV10 converged them, and any other method is a single point on those. Where 17 saddles from the same search were set against experiments, mostly for small molecules on silicon and metals, r²SCAN+rVV10's energy from the gas was off by 0.38 eV on average (70% of their mean size), and too low in 16. Against seven measured activation energies of eliminations from silanes, halodisilanes and germanes in the gas, r²SCAN+rVV10 with zero-point terms was off by 0.18 eV on average (8%), and missed our mark on the changes between like reactions (0.28 eV off, or about 100% of their mean size). On those molecules ωB97M-V (7%) and CCSD(T) (5%) met our marks. The highest step of one atom's removal didn't predict the measured activation energies of eight whole etches of Si and SiO₂, and missed our mark. Three of those, all by halogens or their atoms, had a stage for which no path to a stable product was found, and the other five were off by 0.8 eV on average (about 80%). These checks, and any counts of repeated searches, are from calculations in our DFT code, another code. The quickest 26 of 28 steps that were searched afresh in both codes had the same sort of outcome, though in one a search found only a part of the path. Their r²SCAN+rVV10 barriers and other energies differed by a mean 0.018 eV (under 2%), and by at most 0.05 eV but for two reaction energies (0.13 and 0.28 eV), whose searches probably found different products. The other 2 weren't compared. RPBE has no dispersion term, so can put a state that dispersion binds, as it does a large adsorbed molecule, far too high. The methods' agreement is therefore also counted without it. A value “on a cluster” is a hybrid's on the slab, corrected to the named method on a cluster that is cut from it, and so isn't independent of that hybrid's."], "members": [{"member": "amorphous SiO₂ with 4.1 OH per nm²; site 1; (*O)SiF₃; bond to *O (a back bond)", "note": "Its own record lists a doubt.", "r²SCAN+rVV10": 1.72, "CCSD(T) on a cluster": 1.78, "HSE06-D3(BJ)": 1.7, "rev-vdW-DF2": 1.57, "RPBE": 1.54, "ωB97M-V on a cluster": 1.77}, {"member": "α-cristobalite SiO₂(101) with 4.9 single silanols per nm²; site 1; (*O)SiF₃; bond to *O (a back bond)", "note": "Its own record lists a doubt.", "r²SCAN+rVV10": 1.59, "CCSD(T) on a cluster": 1.63, "HSE06-D3(BJ)": 1.56, "rev-vdW-DF2": 1.43, "RPBE": 1.29, "ωB97M-V on a cluster": 1.61}], "agreement": {"margin": 0.03, "all methods but CCSD(T) on a cluster and RPBE and ωB97M-V on a cluster": {"on_each_member's_sign": {"agree": 2, "disagree": 0}, "on_each_pair's_order": {"agree": 1, "disagree": 0}}, "all methods": {"on_each_member's_sign": {"agree": 2, "disagree": 0}, "on_each_pair's_order": {"agree": 1, "disagree": 0}}, "HSE06-D3(BJ) against r²SCAN+rVV10": {"on_each_member's_sign": {"agree": 2, "disagree": 0}, "on_each_pair's_order": {"agree": 1, "disagree": 0}, "mean_difference": -0.025, "mean_absolute_difference_as_percent_of_the_mean_size": 1.5, "mean_absolute_difference_in_changes_between_members_as_percent_of_their_mean_size": 7.7}, "rev-vdW-DF2 against r²SCAN+rVV10": {"on_each_member's_sign": {"agree": 2, "disagree": 0}, "on_each_pair's_order": {"agree": 1, "disagree": 0}, "mean_difference": -0.155, "mean_absolute_difference_as_percent_of_the_mean_size": 9.4, "mean_absolute_difference_in_changes_between_members_as_percent_of_their_mean_size": 7.7}, "CCSD(T) on a cluster against r²SCAN+rVV10": {"on_each_member's_sign": {"agree": 2, "disagree": 0}, "on_each_pair's_order": {"agree": 1, "disagree": 0}, "mean_difference": 0.05, "mean_absolute_difference_as_percent_of_the_mean_size": 3.0, "mean_absolute_difference_in_changes_between_members_as_percent_of_their_mean_size": 15.4}, "RPBE against r²SCAN+rVV10": {"on_each_member's_sign": {"agree": 2, "disagree": 0}, "on_each_pair's_order": {"agree": 1, "disagree": 0}, "mean_difference": -0.24, "mean_absolute_difference_as_percent_of_the_mean_size": 14.5, "mean_absolute_difference_in_changes_between_members_as_percent_of_their_mean_size": 92.3}, "ωB97M-V on a cluster against r²SCAN+rVV10": {"on_each_member's_sign": {"agree": 2, "disagree": 0}, "on_each_pair's_order": {"agree": 1, "disagree": 0}, "mean_difference": 0.035, "mean_absolute_difference_as_percent_of_the_mean_size": 2.1, "mean_absolute_difference_in_changes_between_members_as_percent_of_their_mean_size": 23.1}}}, {"quantity": "the largest rise on the whole way from the reactants to the products, any desorption included, in eV", "methods_and_checks": ["Plane-wave PAW DFT on slabs in VASP 6.6.1, with no zero-point terms. A learned potential proposed the structures, r²SCAN+rVV10 converged them, and any other method is a single point on those. Where 17 saddles from the same search were set against experiments, mostly for small molecules on silicon and metals, r²SCAN+rVV10's energy from the gas was off by 0.38 eV on average (70% of their mean size), and too low in 16. Against seven measured activation energies of eliminations from silanes, halodisilanes and germanes in the gas, r²SCAN+rVV10 with zero-point terms was off by 0.18 eV on average (8%), and missed our mark on the changes between like reactions (0.28 eV off, or about 100% of their mean size). On those molecules ωB97M-V (7%) and CCSD(T) (5%) met our marks. The highest step of one atom's removal didn't predict the measured activation energies of eight whole etches of Si and SiO₂, and missed our mark. Three of those, all by halogens or their atoms, had a stage for which no path to a stable product was found, and the other five were off by 0.8 eV on average (about 80%). These checks, and any counts of repeated searches, are from calculations in our DFT code, another code. The quickest 26 of 28 steps that were searched afresh in both codes had the same sort of outcome, though in one a search found only a part of the path. Their r²SCAN+rVV10 barriers and other energies differed by a mean 0.018 eV (under 2%), and by at most 0.05 eV but for two reaction energies (0.13 and 0.28 eV), whose searches probably found different products. The other 2 weren't compared. RPBE has no dispersion term, so can put a state that dispersion binds, as it does a large adsorbed molecule, far too high. The methods' agreement is therefore also counted without it. A value “on a cluster” is a hybrid's on the slab, corrected to the named method on a cluster that is cut from it, and so isn't independent of that hybrid's."], "members": [{"member": "amorphous SiO₂ with 4.1 OH per nm²; site 1; (*O)SiF₃; bond to *O (a back bond)", "note": "Its own record lists a doubt.", "r²SCAN+rVV10": 1.72, "CCSD(T) on a cluster": 1.78, "HSE06-D3(BJ)": 1.7, "rev-vdW-DF2": 1.57, "RPBE": 1.54, "ωB97M-V on a cluster": 1.77}, {"member": "α-cristobalite SiO₂(101) with 4.9 single silanols per nm²; site 1; (*O)SiF₃; bond to *O (a back bond)", "note": "Its own record lists a doubt.", "r²SCAN+rVV10": 1.63, "CCSD(T) on a cluster": 1.63, "HSE06-D3(BJ)": 1.56, "rev-vdW-DF2": 1.48, "RPBE": 1.29, "ωB97M-V on a cluster": 1.61}], "agreement": {"margin": 0.03, "all methods but CCSD(T) on a cluster and RPBE and ωB97M-V on a cluster": {"on_each_member's_sign": {"agree": 2, "disagree": 0}, "on_each_pair's_order": {"agree": 1, "disagree": 0}}, "all methods": {"on_each_member's_sign": {"agree": 2, "disagree": 0}, "on_each_pair's_order": {"agree": 1, "disagree": 0}}, "HSE06-D3(BJ) against r²SCAN+rVV10": {"on_each_member's_sign": {"agree": 2, "disagree": 0}, "on_each_pair's_order": {"agree": 1, "disagree": 0}, "mean_difference": -0.045, "mean_absolute_difference_as_percent_of_the_mean_size": 2.7, "mean_absolute_difference_in_changes_between_members_as_percent_of_their_mean_size": 55.6}, "rev-vdW-DF2 against r²SCAN+rVV10": {"on_each_member's_sign": {"agree": 2, "disagree": 0}, "on_each_pair's_order": {"agree": 1, "disagree": 0}, "mean_difference": -0.15, "mean_absolute_difference_as_percent_of_the_mean_size": 9.0, "mean_absolute_difference_in_changes_between_members_as_percent_of_their_mean_size": 0.0}, "CCSD(T) on a cluster against r²SCAN+rVV10": {"on_each_member's_sign": {"agree": 2, "disagree": 0}, "on_each_pair's_order": {"agree": 1, "disagree": 0}, "mean_difference": 0.03, "mean_absolute_difference_as_percent_of_the_mean_size": 1.8, "mean_absolute_difference_in_changes_between_members_as_percent_of_their_mean_size": 66.7}, "RPBE against r²SCAN+rVV10": {"on_each_member's_sign": {"agree": 2, "disagree": 0}, "on_each_pair's_order": {"agree": 1, "disagree": 0}, "mean_difference": -0.26, "mean_absolute_difference_as_percent_of_the_mean_size": 15.5, "mean_absolute_difference_in_changes_between_members_as_percent_of_their_mean_size": 177.8}, "ωB97M-V on a cluster against r²SCAN+rVV10": {"on_each_member's_sign": {"agree": 2, "disagree": 0}, "on_each_pair's_order": {"agree": 1, "disagree": 0}, "mean_difference": 0.015, "mean_absolute_difference_as_percent_of_the_mean_size": 2.1, "mean_absolute_difference_in_changes_between_members_as_percent_of_their_mean_size": 77.8}}}, {"quantity": "the saddle's energy from the gas, in eV", "methods_and_checks": ["Plane-wave PAW DFT on slabs in VASP 6.6.1, with no zero-point terms. A learned potential proposed the structures, r²SCAN+rVV10 converged them, and any other method is a single point on those. Where 17 saddles from the same search were set against experiments, mostly for small molecules on silicon and metals, r²SCAN+rVV10's energy from the gas was off by 0.38 eV on average (70% of their mean size), and too low in 16. Against seven measured activation energies of eliminations from silanes, halodisilanes and germanes in the gas, r²SCAN+rVV10 with zero-point terms was off by 0.18 eV on average (8%), and missed our mark on the changes between like reactions (0.28 eV off, or about 100% of their mean size). On those molecules ωB97M-V (7%) and CCSD(T) (5%) met our marks. The highest step of one atom's removal didn't predict the measured activation energies of eight whole etches of Si and SiO₂, and missed our mark. Three of those, all by halogens or their atoms, had a stage for which no path to a stable product was found, and the other five were off by 0.8 eV on average (about 80%). These checks, and any counts of repeated searches, are from calculations in our DFT code, another code. The quickest 26 of 28 steps that were searched afresh in both codes had the same sort of outcome, though in one a search found only a part of the path. Their r²SCAN+rVV10 barriers and other energies differed by a mean 0.018 eV (under 2%), and by at most 0.05 eV but for two reaction energies (0.13 and 0.28 eV), whose searches probably found different products. The other 2 weren't compared. RPBE has no dispersion term, so can put a state that dispersion binds, as it does a large adsorbed molecule, far too high. The methods' agreement is therefore also counted without it. A value “on a cluster” is a hybrid's on the slab, corrected to the named method on a cluster that is cut from it, and so isn't independent of that hybrid's."], "members": [{"member": "amorphous SiO₂ with 4.1 OH per nm²; site 1; (*O)SiF₃; bond to *O (a back bond)", "note": "Its own record lists a doubt.", "r²SCAN+rVV10": 0.76, "CCSD(T) on a cluster": 0.95, "HSE06-D3(BJ)": 0.78, "rev-vdW-DF2": 0.65, "RPBE": 1.12, "ωB97M-V on a cluster": 0.84}, {"member": "α-cristobalite SiO₂(101) with 4.9 single silanols per nm²; site 1; (*O)SiF₃; bond to *O (a back bond)", "note": "Its own record lists a doubt.", "r²SCAN+rVV10": 0.62, "CCSD(T) on a cluster": 0.85, "HSE06-D3(BJ)": 0.7, "rev-vdW-DF2": 0.52, "RPBE": 0.99, "ωB97M-V on a cluster": 0.74}], "agreement": {"margin": 0.03, "all methods but CCSD(T) on a cluster and RPBE and ωB97M-V on a cluster": {"on_each_member's_sign": {"agree": 2, "disagree": 0}, "on_each_pair's_order": {"agree": 1, "disagree": 0}}, "all methods": {"on_each_member's_sign": {"agree": 2, "disagree": 0}, "on_each_pair's_order": {"agree": 1, "disagree": 0}}, "HSE06-D3(BJ) against r²SCAN+rVV10": {"on_each_member's_sign": {"agree": 2, "disagree": 0}, "on_each_pair's_order": {"agree": 1, "disagree": 0}, "mean_difference": 0.05, "mean_absolute_difference_as_percent_of_the_mean_size": 7.2, "mean_absolute_difference_in_changes_between_members_as_percent_of_their_mean_size": 42.9}, "rev-vdW-DF2 against r²SCAN+rVV10": {"on_each_member's_sign": {"agree": 2, "disagree": 0}, "on_each_pair's_order": {"agree": 1, "disagree": 0}, "mean_difference": -0.105, "mean_absolute_difference_as_percent_of_the_mean_size": 15.2, "mean_absolute_difference_in_changes_between_members_as_percent_of_their_mean_size": 7.1}, "CCSD(T) on a cluster against r²SCAN+rVV10": {"on_each_member's_sign": {"agree": 2, "disagree": 0}, "on_each_pair's_order": {"agree": 1, "disagree": 0}, "mean_difference": 0.21, "mean_absolute_difference_as_percent_of_the_mean_size": 30.4, "mean_absolute_difference_in_changes_between_members_as_percent_of_their_mean_size": 28.6}, "RPBE against r²SCAN+rVV10": {"on_each_member's_sign": {"agree": 2, "disagree": 0}, "on_each_pair's_order": {"agree": 1, "disagree": 0}, "mean_difference": 0.365, "mean_absolute_difference_as_percent_of_the_mean_size": 52.9, "mean_absolute_difference_in_changes_between_members_as_percent_of_their_mean_size": 7.1}, "ωB97M-V on a cluster against r²SCAN+rVV10": {"on_each_member's_sign": {"agree": 2, "disagree": 0}, "on_each_pair's_order": {"agree": 1, "disagree": 0}, "mean_difference": 0.1, "mean_absolute_difference_as_percent_of_the_mean_size": 14.5, "mean_absolute_difference_in_changes_between_members_as_percent_of_their_mean_size": 28.6}}}, {"quantity": "the adsorption energy, in eV", "methods_and_checks": ["Plane-wave PAW DFT on slabs in VASP 6.6.1, with no zero-point terms. A learned potential proposed the structures, r²SCAN+rVV10 converged them, and any other method is a single point on those. Where 17 saddles from the same search were set against experiments, mostly for small molecules on silicon and metals, r²SCAN+rVV10's energy from the gas was off by 0.38 eV on average (70% of their mean size), and too low in 16. Against seven measured activation energies of eliminations from silanes, halodisilanes and germanes in the gas, r²SCAN+rVV10 with zero-point terms was off by 0.18 eV on average (8%), and missed our mark on the changes between like reactions (0.28 eV off, or about 100% of their mean size). On those molecules ωB97M-V (7%) and CCSD(T) (5%) met our marks. The highest step of one atom's removal didn't predict the measured activation energies of eight whole etches of Si and SiO₂, and missed our mark. Three of those, all by halogens or their atoms, had a stage for which no path to a stable product was found, and the other five were off by 0.8 eV on average (about 80%). These checks, and any counts of repeated searches, are from calculations in our DFT code, another code. The quickest 26 of 28 steps that were searched afresh in both codes had the same sort of outcome, though in one a search found only a part of the path. Their r²SCAN+rVV10 barriers and other energies differed by a mean 0.018 eV (under 2%), and by at most 0.05 eV but for two reaction energies (0.13 and 0.28 eV), whose searches probably found different products. The other 2 weren't compared. RPBE has no dispersion term, so can put a state that dispersion binds, as it does a large adsorbed molecule, far too high. The methods' agreement is therefore also counted without it. A value “on a cluster” is a hybrid's on the slab, corrected to the named method on a cluster that is cut from it, and so isn't independent of that hybrid's."], "members": [{"member": "amorphous SiO₂ with 4.1 OH per nm²; site 1; (*O)SiF₃; bond to *O (a back bond)", "note": "Its own record lists a doubt.", "r²SCAN+rVV10": -0.96, "CCSD(T) on a cluster": -0.84, "HSE06-D3(BJ)": -0.92, "rev-vdW-DF2": -0.91, "RPBE": -0.43, "ωB97M-V on a cluster": -0.92}, {"member": "α-cristobalite SiO₂(101) with 4.9 single silanols per nm²; site 1; (*O)SiF₃; bond to *O (a back bond)", "note": "Its own record lists a doubt.", "r²SCAN+rVV10": -0.97, "CCSD(T) on a cluster": -0.78, "HSE06-D3(BJ)": -0.86, "rev-vdW-DF2": -0.91, "RPBE": -0.3, "ωB97M-V on a cluster": -0.88}], "agreement": {"margin": 0.03, "all methods but CCSD(T) on a cluster and RPBE and ωB97M-V on a cluster": {"on_each_member's_sign": {"agree": 2, "disagree": 0}, "on_each_pair's_order": {"agree": 0, "disagree": 0, "too_close_to_tell": 1}}, "all methods": {"on_each_member's_sign": {"agree": 2, "disagree": 0}, "on_each_pair's_order": {"agree": 0, "disagree": 0, "too_close_to_tell": 1}}, "HSE06-D3(BJ) against r²SCAN+rVV10": {"on_each_member's_sign": {"agree": 2, "disagree": 0}, "on_each_pair's_order": {"agree": 0, "disagree": 0, "too_close_to_tell": 1}, "mean_difference": 0.075, "mean_absolute_difference_as_percent_of_the_mean_size": 7.8, "mean_absolute_difference_in_changes_between_members_as_percent_of_their_mean_size": null}, "rev-vdW-DF2 against r²SCAN+rVV10": {"on_each_member's_sign": {"agree": 2, "disagree": 0}, "on_each_pair's_order": {"agree": 0, "disagree": 0, "too_close_to_tell": 1}, "mean_difference": 0.055, "mean_absolute_difference_as_percent_of_the_mean_size": 5.7, "mean_absolute_difference_in_changes_between_members_as_percent_of_their_mean_size": null}, "CCSD(T) on a cluster against r²SCAN+rVV10": {"on_each_member's_sign": {"agree": 2, "disagree": 0}, "on_each_pair's_order": {"agree": 0, "disagree": 0, "too_close_to_tell": 1}, "mean_difference": 0.155, "mean_absolute_difference_as_percent_of_the_mean_size": 16.1, "mean_absolute_difference_in_changes_between_members_as_percent_of_their_mean_size": null}, "RPBE against r²SCAN+rVV10": {"on_each_member's_sign": {"agree": 2, "disagree": 0}, "on_each_pair's_order": {"agree": 0, "disagree": 0, "too_close_to_tell": 1}, "mean_difference": 0.6, "mean_absolute_difference_as_percent_of_the_mean_size": 62.2, "mean_absolute_difference_in_changes_between_members_as_percent_of_their_mean_size": null}, "ωB97M-V on a cluster against r²SCAN+rVV10": {"on_each_member's_sign": {"agree": 2, "disagree": 0}, "on_each_pair's_order": {"agree": 0, "disagree": 0, "too_close_to_tell": 1}, "mean_difference": 0.065, "mean_absolute_difference_as_percent_of_the_mean_size": 6.7, "mean_absolute_difference_in_changes_between_members_as_percent_of_their_mean_size": null}}}, {"quantity": "the reaction energy, in eV", "methods_and_checks": ["Plane-wave PAW DFT on slabs in VASP 6.6.1, with no zero-point terms. A learned potential proposed the structures, r²SCAN+rVV10 converged them, and any other method is a single point on those. Where 17 saddles from the same search were set against experiments, mostly for small molecules on silicon and metals, r²SCAN+rVV10's energy from the gas was off by 0.38 eV on average (70% of their mean size), and too low in 16. Against seven measured activation energies of eliminations from silanes, halodisilanes and germanes in the gas, r²SCAN+rVV10 with zero-point terms was off by 0.18 eV on average (8%), and missed our mark on the changes between like reactions (0.28 eV off, or about 100% of their mean size). On those molecules ωB97M-V (7%) and CCSD(T) (5%) met our marks. The highest step of one atom's removal didn't predict the measured activation energies of eight whole etches of Si and SiO₂, and missed our mark. Three of those, all by halogens or their atoms, had a stage for which no path to a stable product was found, and the other five were off by 0.8 eV on average (about 80%). These checks, and any counts of repeated searches, are from calculations in our DFT code, another code. The quickest 26 of 28 steps that were searched afresh in both codes had the same sort of outcome, though in one a search found only a part of the path. Their r²SCAN+rVV10 barriers and other energies differed by a mean 0.018 eV (under 2%), and by at most 0.05 eV but for two reaction energies (0.13 and 0.28 eV), whose searches probably found different products. The other 2 weren't compared. RPBE has no dispersion term, so can put a state that dispersion binds, as it does a large adsorbed molecule, far too high. The methods' agreement is therefore also counted without it. A value “on a cluster” is a hybrid's on the slab, corrected to the named method on a cluster that is cut from it, and so isn't independent of that hybrid's."], "members": [{"member": "amorphous SiO₂ with 4.1 OH per nm²; site 1; (*O)SiF₃; bond to *O (a back bond)", "note": "Its own record lists a doubt.", "r²SCAN+rVV10": 0.56, "CCSD(T) on a cluster": 0.6, "HSE06-D3(BJ)": 0.52, "rev-vdW-DF2": 0.45, "RPBE": 0.25, "ωB97M-V on a cluster": 0.54}, {"member": "α-cristobalite SiO₂(101) with 4.9 single silanols per nm²; site 1; (*O)SiF₃; bond to *O (a back bond)", "note": "Its own record lists a doubt. It's to the lowest product found. The path's own is +0.66 eV in r²SCAN+rVV10.", "r²SCAN+rVV10": 0.58, "HSE06-D3(BJ)": 0.57, "rev-vdW-DF2": 0.5, "RPBE": 0.21}], "agreement": {"margin": 0.03, "all methods but CCSD(T) on a cluster and RPBE and ωB97M-V on a cluster": {"on_each_member's_sign": {"agree": 2, "disagree": 0}, "on_each_pair's_order": {"agree": 0, "disagree": 0, "too_close_to_tell": 1}}, "all methods": {"on_each_member's_sign": {"agree": 2, "disagree": 0}, "on_each_pair's_order": {"agree": 0, "disagree": 1}}, "HSE06-D3(BJ) against r²SCAN+rVV10": {"on_each_member's_sign": {"agree": 2, "disagree": 0}, "on_each_pair's_order": {"agree": 0, "disagree": 0, "too_close_to_tell": 1}, "mean_difference": -0.025, "mean_absolute_difference_as_percent_of_the_mean_size": 4.4, "mean_absolute_difference_in_changes_between_members_as_percent_of_their_mean_size": null}, "rev-vdW-DF2 against r²SCAN+rVV10": {"on_each_member's_sign": {"agree": 2, "disagree": 0}, "on_each_pair's_order": {"agree": 0, "disagree": 0, "too_close_to_tell": 1}, "mean_difference": -0.095, "mean_absolute_difference_as_percent_of_the_mean_size": 16.7, "mean_absolute_difference_in_changes_between_members_as_percent_of_their_mean_size": null}, "RPBE against r²SCAN+rVV10": {"on_each_member's_sign": {"agree": 2, "disagree": 0}, "on_each_pair's_order": {"agree": 0, "disagree": 0, "too_close_to_tell": 1}, "mean_difference": -0.34, "mean_absolute_difference_as_percent_of_the_mean_size": 59.6, "mean_absolute_difference_in_changes_between_members_as_percent_of_their_mean_size": null}}}]}